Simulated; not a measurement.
{"material": "amorphous SiO₂/largely crystalline HfO₂ with an oxide layer of 50% Al and 50% W", "family": "dipole layers between amorphous silica and largely crystalline hafnia", "design": {"dopant": "Al", "codopant": "W", "share": 50}, "added_cations_1e14_per_cm2": {"Al": 3.63, "W": 3.63}, "method": "Learned potentials made this structure. NEP89 quenched the two films, and PET-MAD relaxed them, and then, with every mass set to 25 u, melted the middle of the stack at 5000 K, held it at 3200 K for 4.5 ps, cooled it to 1400 K in 9 ps and then to 100 K, and relaxed it. r²SCAN at 500 eV (PAW, Γ point, dipole correction) then relaxed it for up to 12 steps, towards 0.12 eV/Å. Atoms tagged 0 stayed where the potentials put them, and those tagged 2 moved as one body. The undoped stacks' and crystalline oxides' values were calculated beforehand in the DFT code, with the same PAW files. A threshold shift is the vacuum step of a blank, which is the same stack with a layer of HfO₂, less this stack's.", "check_against_measurements": "This method missed its check: for six elements, differences between mean shifts were 0.32 V off, where 0.25 was allowed and predicting no change gives 0.44. That supports a large change's direction, and not its size. The other quantities are unchecked. Measured with Al alone, in other stacks: +40 mV for each 10¹⁴/cm² (Suarez-Segovia et al., IEEE Electron Device Letters), and +0.12 V for 0.56 nm of its oxide (Zheng et al., IEEE Transactions on Electron Devices, 2022). No measured shift was compared for W.", "limits": "There is no silicon channel, gate metal or fixed charge, and the layer was put at the interface by hand. The potentials have no explicit long-range electrostatics. PET-MAD's energies favour large dipoles more than r²SCAN's do, so it probably exaggerates differences between layers. The slab's free faces can set its gap. The melt's height is fixed by an assumed volume for each oxide, which the added thickness mostly repeats.", "note": "This is one small glass. Its step scatters from glass to glass by 0.6 to 1.2 V, depending on the layer, so only the mean of many is a prediction. A state's shares are as the DFT code divides it among the atoms, and another division would give other shares.", "zero_of_the_shifts": "The blank only adds HfO₂ to HfO₂, which should shift nothing, yet its vacuum step lies 0.26 ± 0.05 V from that of the stack with no layer, for an unknown cause. So the zero of these shifts is unsure by about that much, and those from the blank were mostly more negative than the measured ones.", "threshold_shift_of_all_cells_V": {"mean": 0.095, "standard_error": 0.073, "cells": 124, "mean_from_the_stack_with_no_layer": 0.362}, "r2SCAN": {"vacuum_step_hafnia_less_silica_eV": -1.663, "slab_gap_eV": 3.078, "highest_filled_state_shares": {"O": 0.95, "Si": 0.04, "Hf": 0.0, "Al": 0.01, "W": 0.0}, "lowest_empty_state_shares": {"O": 0.37, "Si": 0.01, "Hf": 0.02, "Al": 0.01, "W": 0.58}, "threshold_shift_V": 0.245, "largest_force_left_eV_per_angstrom": 0.116, "dopants": {"Al": {"effective_coordination_number": 4.32, "oxygen_bond_angstrom": 1.812, "share_of_its_oxygens_on_Si": 0.41, "share_of_its_oxygens_on_Hf": 0.47}, "W": {"effective_coordination_number": 4.16, "oxygen_bond_angstrom": 1.811, "share_of_its_oxygens_on_Si": 0.26, "share_of_its_oxygens_on_Hf": 0.42}}, "Si_O_Si_bridges": 42, "oxygens_on_one_Si": 12, "O_O_bonds": 0}, "structure_from_the_learned_potentials": {"cell_angstrom": [10.5, 10.5, 30.0], "elements": "O O O O O O Si O O O O O Si Si O O Si O O Si O O Si Si O O O Si O Si Si O O O O O Si O O O Si O O Si Si Si O Si Si Si Si Si O O Si Si O O O O O Si O O Si O O O O O O O Hf O Hf Hf O Hf Hf Hf O Hf O O O O O O O Hf Hf O Hf Hf O O O O Hf O O O Hf O O O O Hf O O O O O Hf O O O Hf Hf Hf O Hf O O O Hf Hf O O O O O O O O O O Hf Hf O O O Hf O O Al O O O O W O W Al W O O O W O O O O Al O O O O Al O", "tags": "11011101000011110100001111110101011001101010001011111001111110011000000121112121222212212121211121221121211211122111211112222122112212222121112211111111111111111111111111", "positions_angstrom": [[8.49, 1.115, 11.648], [2.551, 9.692, 13.405], [5.738, 10.232, 6.487], [4.766, 5.98, 11.495], [2.918, 6.19, 13.442], [4.543, 1.64, 10.795], [6.43, 6.566, 7.715], [10.217, 4.436, 13.963], [1.25, 0.537, 7.6], [0.655, 1.933, 5.479], [3.642, 8.702, 6.925], [6.142, 5.999, 9.237], [5.079, 2.605, 12.011], [5.155, 6.882, 10.227], [10.061, 1.33, 9.278], [4.757, 8.04, 13.284], [0.728, 7.141, 8.116], [2.26, 1.934, 9.593], [9.621, 7.134, 5.569], [8.644, 1.46, 8.454], [10.139, 5.967, 7.873], [3.02, 0.403, 5.807], [4.187, 5.352, 12.907], [9.538, 0.297, 12.585], [7.251, 7.511, 12.704], [6.365, 10.014, 12.736], [9.728, 7.116, 11.961], [8.07, 7.049, 15.926], [0.461, 9.756, 5.374], [5.983, 8.468, 12.396], [0.999, 1.764, 8.636], [4.043, 3.787, 12.384], [2.16, 6.698, 7.464], [0.769, 7.361, 9.699], [9.126, 3.635, 11.391], [4.944, 6.432, 7.0], [1.363, 0.512, 5.983], [7.77, 2.412, 9.424], [9.044, 9.366, 13.114], [7.773, 0.113, 8.228], [3.48, 0.869, 9.842], [8.379, 9.39, 6.057], [6.567, 3.108, 11.571], [7.14, 9.61, 7.114], [4.124, 10.233, 6.864], [3.674, 7.267, 7.636], [5.401, 1.83, 13.4], [10.28, 2.947, 6.464], [0.679, 6.995, 11.251], [8.773, 7.768, 13.107], [1.882, 9.734, 11.969], [7.967, 2.542, 11.026], [7.287, 8.423, 16.155], [0.056, 8.493, 7.52], [9.87, 8.713, 6.068], [5.995, 0.466, 13.976], [0.461, 0.026, 11.86], [1.688, 8.068, 11.917], [5.186, 5.208, 14.208], [8.952, 7.084, 14.552], [0.312, 1.731, 16.297], [9.252, 5.818, 6.517], [8.962, 2.128, 7.002], [5.75, 8.284, 10.795], [5.604, 5.104, 15.759], [9.746, 4.379, 5.873], [3.961, 7.389, 9.231], [6.796, 8.162, 7.778], [7.65, 5.815, 6.922], [4.055, 0.388, 8.358], [0.745, 3.134, 7.78], [2.816, 10.151, 10.697], [5.253, 6.642, 23.096], [8.736, 4.225, 20.661], [5.292, 0.417, 19.331], [8.776, 5.714, 19.197], [5.252, 2.758, 24.569], [7.008, 8.3, 20.482], [3.502, 4.054, 24.199], [1.962, 0.461, 19.061], [1.753, 2.758, 24.571], [7.004, 9.305, 24.197], [0.003, 0.275, 22.811], [7.002, 2.804, 22.615], [2.684, 0.467, 16.897], [5.255, 8.01, 24.567], [5.252, 10.45, 24.621], [1.812, 1.678, 20.877], [3.5, 2.803, 22.614], [1.73, 5.585, 19.323], [3.503, 9.304, 24.197], [6.964, 6.864, 19.052], [7.0, 4.054, 24.199], [0.025, 2.992, 20.435], [5.368, 9.439, 20.806], [0.038, 1.398, 19.052], [3.503, 0.276, 22.807], [4.587, 8.496, 17.316], [8.75, 6.64, 23.097], [0.006, 8.055, 22.61], [3.638, 9.829, 19.226], [8.622, 0.324, 17.077], [0.003, 9.302, 24.198], [3.451, 4.502, 18.987], [3.504, 5.527, 22.81], [8.39, 2.955, 16.321], [5.371, 1.703, 20.936], [1.752, 6.64, 23.095], [8.691, 1.685, 20.882], [9.594, 1.243, 13.938], [7.095, 4.418, 18.647], [8.753, 8.009, 24.568], [8.752, 10.451, 24.626], [7.051, 3.11, 20.507], [1.633, 6.572, 17.2], [0.016, 4.401, 18.909], [0.003, 2.802, 22.617], [8.768, 0.344, 19.252], [10.446, 8.347, 20.57], [3.5, 3.095, 20.492], [7.016, 9.74, 18.824], [5.254, 1.391, 23.096], [3.504, 8.053, 22.612], [1.752, 5.2, 24.622], [5.252, 5.2, 24.624], [5.203, 5.699, 19.167], [1.752, 1.39, 23.098], [8.754, 2.759, 24.572], [7.037, 1.89, 18.753], [5.348, 4.236, 20.592], [8.749, 5.2, 24.625], [7.001, 5.526, 22.809], [1.817, 6.922, 20.961], [7.006, 8.055, 22.611], [1.752, 8.008, 24.566], [7.005, 0.278, 22.809], [1.753, 10.45, 24.624], [3.488, 8.32, 20.534], [0.002, 4.054, 24.201], [1.652, 9.05, 17.978], [5.165, 6.907, 20.892], [8.729, 6.914, 20.92], [8.754, 1.392, 23.1], [0.0, 5.526, 22.811], [9.815, 9.134, 18.658], [3.384, 7.145, 17.031], [0.061, 6.876, 19.182], [3.041, 8.228, 15.531], [5.411, 0.29, 17.159], [4.628, 5.874, 16.858], [9.24, 1.482, 15.745], [5.712, 3.594, 16.335], [3.908, 9.847, 16.306], [6.981, 3.147, 17.397], [0.323, 8.008, 17.354], [3.471, 6.982, 18.947], [3.607, 1.758, 19.012], [1.712, 4.171, 20.795], [0.165, 4.067, 12.353], [8.721, 9.513, 20.825], [7.141, 0.55, 15.13], [7.078, 5.777, 15.923], [1.188, 2.707, 12.441], [3.079, 7.97, 13.71], [1.088, 5.435, 11.448], [4.71, 10.309, 14.766], [9.127, 6.765, 17.189], [1.588, 9.502, 20.56], [7.009, 10.005, 16.744], [0.007, 8.76, 15.853]]}, "structure_after_r2SCAN": {"cell_angstrom": [10.5, 10.5, 30.0], "elements": "O O O O O O Si O O O O O Si Si O O Si O O Si O O Si Si O O O Si O Si Si O O O O O Si O O O Si O O Si Si Si O Si Si Si Si Si O O Si Si O O O O O Si O O Si O O O O O O O Hf O Hf Hf O Hf Hf Hf O Hf O O O O O O O Hf Hf O Hf Hf O O O O Hf O O O Hf O O O O Hf O O O O O Hf O O O Hf Hf Hf O Hf O O O Hf Hf O O O O O O O O O O Hf Hf O O O Hf O O Al O O O O W O W Al W O O O W O O O O Al O O O O Al O", "tags": "11011101000011110100001111110101011001101010001011111001111110011000000121112121222212212121211121221121211211122111211112222122112212222121112211111111111111111111111111", "positions_angstrom": [[8.552, 1.141, 11.622], [2.603, 9.701, 13.391], [5.738, 10.232, 6.487], [4.783, 5.989, 11.469], [3.025, 6.183, 13.468], [4.597, 1.692, 10.749], [6.43, 6.566, 7.715], [10.436, 4.387, 13.896], [1.25, 0.537, 7.6], [0.655, 1.933, 5.479], [3.642, 8.702, 6.925], [6.142, 5.999, 9.237], [5.157, 2.627, 11.971], [5.167, 6.89, 10.206], [10.063, 1.325, 9.274], [4.847, 8.065, 13.203], [0.728, 7.141, 8.116], [2.269, 1.924, 9.586], [9.621, 7.134, 5.569], [8.644, 1.46, 8.454], [10.139, 5.967, 7.873], [3.02, 0.403, 5.807], [4.276, 5.35, 12.893], [9.628, 0.292, 12.497], [7.352, 7.506, 12.626], [6.479, 10.018, 12.625], [9.853, 7.095, 11.913], [8.276, 7.034, 15.829], [0.461, 9.756, 5.374], [6.084, 8.471, 12.32], [0.999, 1.764, 8.636], [4.114, 3.787, 12.385], [2.16, 6.698, 7.464], [0.822, 7.391, 9.686], [9.208, 3.656, 11.355], [4.944, 6.432, 7.0], [1.363, 0.512, 5.983], [7.793, 2.44, 9.411], [9.126, 9.368, 13.038], [7.773, 0.113, 8.228], [3.517, 0.895, 9.832], [8.379, 9.39, 6.057], [6.641, 3.16, 11.553], [7.14, 9.61, 7.114], [4.124, 10.233, 6.864], [3.674, 7.267, 7.636], [5.517, 1.828, 13.335], [10.28, 2.947, 6.464], [0.807, 6.983, 11.222], [8.878, 7.77, 13.021], [1.965, 9.729, 11.941], [8.033, 2.574, 11.004], [7.504, 8.41, 16.058], [0.056, 8.493, 7.52], [9.87, 8.713, 6.068], [6.151, 0.47, 13.876], [0.535, -0.017, 11.758], [1.831, 8.044, 11.893], [5.357, 5.228, 14.127], [9.123, 7.069, 14.443], [0.542, 1.759, 16.179], [9.252, 5.818, 6.517], [8.962, 2.128, 7.002], [5.819, 8.279, 10.729], [5.818, 5.084, 15.658], [9.746, 4.379, 5.873], [3.961, 7.389, 9.231], [6.796, 8.162, 7.778], [7.65, 5.815, 6.922], [4.055, 0.388, 8.358], [0.745, 3.134, 7.78], [2.924, 10.158, 10.702], [5.517, 6.633, 22.955], [8.991, 4.21, 20.526], [5.536, 0.399, 19.205], [9.035, 5.695, 19.073], [5.516, 2.749, 24.429], [7.267, 8.292, 20.342], [3.766, 4.045, 24.059], [2.21, 0.447, 18.935], [2.017, 2.75, 24.431], [7.268, 9.296, 24.056], [0.267, 0.266, 22.67], [7.266, 2.796, 22.474], [2.898, 0.482, 16.806], [5.519, 8.002, 24.426], [5.516, 10.442, 24.481], [2.068, 1.665, 20.746], [3.764, 2.795, 22.474], [1.982, 5.558, 19.189], [3.766, 9.296, 24.056], [7.228, 6.853, 18.922], [7.264, 4.045, 24.059], [0.278, 2.969, 20.294], [5.621, 9.423, 20.668], [0.29, 1.369, 18.919], [3.766, 0.268, 22.667], [4.828, 8.477, 17.179], [9.014, 6.632, 22.957], [0.27, 8.046, 22.47], [3.885, 9.81, 19.09], [8.857, 0.307, 16.938], [0.267, 9.293, 24.058], [3.711, 4.491, 18.869], [3.768, 5.518, 22.67], [8.614, 2.962, 16.19], [5.634, 1.69, 20.804], [2.016, 6.632, 22.954], [8.942, 1.667, 20.743], [9.79, 1.238, 13.835], [7.342, 4.402, 18.516], [9.017, 8.001, 24.428], [9.016, 10.442, 24.486], [7.307, 3.091, 20.368], [1.874, 6.528, 17.072], [0.268, 4.369, 18.772], [0.267, 2.793, 22.477], [9.023, 0.315, 19.119], [10.703, 8.331, 20.43], [3.763, 3.086, 20.357], [7.266, 9.73, 18.694], [5.518, 1.382, 22.956], [3.768, 8.045, 22.472], [2.016, 5.191, 24.482], [5.516, 5.192, 24.483], [5.463, 5.687, 19.031], [2.016, 1.382, 22.958], [9.018, 2.751, 24.431], [7.281, 1.878, 18.61], [5.611, 4.225, 20.46], [9.013, 5.191, 24.485], [7.265, 5.518, 22.669], [2.079, 6.903, 20.826], [7.27, 8.046, 22.471], [2.016, 8.0, 24.425], [7.269, 0.27, 22.668], [2.017, 10.441, 24.484], [3.736, 8.306, 20.395], [0.265, 4.046, 24.06], [1.888, 9.01, 17.867], [5.422, 6.894, 20.753], [8.992, 6.9, 20.786], [9.018, 1.383, 22.96], [0.264, 5.518, 22.671], [10.045, 9.091, 18.518], [3.623, 7.132, 16.912], [0.316, 6.843, 19.058], [3.22, 8.227, 15.457], [5.629, 0.277, 17.046], [4.864, 5.858, 16.766], [9.471, 1.485, 15.638], [5.924, 3.574, 16.224], [4.102, 9.834, 16.213], [7.211, 3.14, 17.264], [0.572, 7.966, 17.214], [3.717, 6.974, 18.815], [3.861, 1.744, 18.895], [1.962, 4.15, 20.656], [0.296, 4.043, 12.261], [8.982, 9.501, 20.695], [7.318, 0.546, 15.007], [7.294, 5.754, 15.821], [1.301, 2.668, 12.261], [3.172, 7.976, 13.637], [1.232, 5.424, 11.387], [4.873, 10.301, 14.666], [9.374, 6.75, 17.055], [1.841, 9.487, 20.433], [7.228, 10.002, 16.616], [0.261, 8.742, 15.723]]}, "run_times": ["melt and quench of 2 cells with the learned potential PET-MAD, 64 runs (170 atoms): 2,884 to 5,459 s each on 4 vCPUs (AMD EPYC).", "r²SCAN relaxation, 127 runs (170 atoms): 126 to 1,342 s each on 16 vCPUs (AMD EPYC, Intel Xeon).", "HSE06 single point, 4 runs (170 atoms): 478 to 1,537 s each on 16 vCPUs (AMD EPYC, Intel Xeon)."]}